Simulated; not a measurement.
{"series": "Core levels after adsorption of compounds of Al on α-cristobalite SiO₂(101) with 4.9 single silanols per nm²", "what_changes": "the ligands", "about": "These values are gathered from the members' own records, and the series may have further members that aren't given here. A pair of members is compared in the methods that have both. The methods disagree on it if two put it in opposite orders, each by more than any stated margin, and it's otherwise too close to tell if one is within that margin. Signs are counted likewise. A percentage is null where the mean size is within the margin. Agreement between methods doesn't show that they're right.", "quantities": [{"quantity": "Al 2p3/2 binding energy from the clean face's vacuum level, in eV", "methods_and_checks": ["Plane-wave PAW DFT in VASP 6.6.1, as the difference of total energies with and without a core hole, corrected on a surface for the hole's periodic images. Each functional takes the same structure, which r²SCAN+rVV10 in our DFT code relaxed, mostly from a learned potential's proposal. Each element's binding energies are tied to one measured line, so the functionals' agreement on their size shows little, and it's their changes between members that test them. The runs have a frozen core, and on our test molecules r²SCAN's 2p shifts of Al, Si, P and S were on average 6 to 7% larger than all-electron PySCF's, by up to 0.6 eV, and some metals' were off by as large a share or more. A small shift whose initial- and final-state parts nearly cancel can be off by a larger one. A member with unlike atoms of an element gives the sort that its note names. Unless the quantity names an element, that atom can be of another element from one member to the next, as the one that binds comes first. Outside metals each face has its own zero, its vacuum level, so a change of binding energy between faces includes that of their potentials, and spectra wouldn't show it as it stands. Members can differ in their site and coverage, and their own records have the known errors."], "members": [{"member": "AlF3", "note": "2p3/2 of Al in AlF3, bonded to 3 F, and to O of the surface; its sort is unchecked against measurements", "r²SCAN": 81.19, "HSE06": 81.21, "PBEsol": 80.96}, {"member": "AlCl3", "note": "2p3/2 of Al in AlCl3, bonded to 3 Cl, and to O of the surface; its sort is unchecked against measurements", "r²SCAN": 81.06, "HSE06": 81.03, "PBEsol": 80.79}, {"member": "AlBr3", "note": "2p3/2 of Al in AlBr3, bonded to 3 Br, and to O of the surface; its sort is unchecked against measurements", "r²SCAN": 80.94, "HSE06": 80.91, "PBEsol": 80.68}, {"member": "AlI3", "note": "2p3/2 of Al in AlI3, bonded to 3 I, and to O of the surface; its sort is unchecked against measurements", "r²SCAN": 80.88, "HSE06": 80.87, "PBEsol": 80.67}, {"member": "AlMeCl2", "note": "2p3/2 of Al in AlMeCl2, bonded to C and 2 Cl, and to O of the surface; its sort is unchecked against measurements", "r²SCAN": 80.23, "HSE06": 80.19, "PBEsol": 80.03}, {"member": "AlHMe2", "note": "2p3/2 of Al in AlHMe2, bonded to H and 2 C, and to O of the surface; its sort is unchecked against measurements", "r²SCAN": 78.68, "HSE06": 78.63, "PBEsol": 78.6}, {"member": "AlMe2F", "note": "2p3/2 of Al in AlMe2F, bonded to F and 2 C, and to O of the surface; its sort is unchecked against measurements", "r²SCAN": 79.32, "HSE06": 79.28, "PBEsol": 79.19}, {"member": "AlMe2Cl", "note": "2p3/2 of Al in AlMe2Cl, bonded to 2 C and Cl, and to O of the surface; its sort is unchecked against measurements", "r²SCAN": 79.24, "HSE06": 79.2, "PBEsol": 79.12}, {"member": "AlMe3", "note": "2p3/2 of Al in AlMe3, bonded to 3 C, and to O of the surface; its sort is unchecked against measurements", "r²SCAN": 78.02, "HSE06": 77.95, "PBEsol": 77.95}, {"member": "AlEt2Cl", "note": "2p3/2 of Al in AlEt2Cl, bonded to 2 C and Cl, and to O of the surface; its sort is unchecked against measurements", "r²SCAN": 78.98, "HSE06": 78.94, "PBEsol": 78.85}, {"member": "Al(OMe)3", "note": "2p3/2 of Al in Al(OMe)3, bonded to 3 O, and to O of the surface; its sort is unchecked against measurements", "r²SCAN": 79.67, "HSE06": 79.65, "PBEsol": 79.5}, {"member": "AlH3(NMe3)", "note": "2p3/2 of Al in AlH3(NMe3) (which has no bond to the surface), bonded to 3 H and N; its sort is unchecked against measurements", "r²SCAN": 79.32, "HSE06": 79.26, "PBEsol": 79.23}, {"member": "AlH3(NEtMe2)", "note": "2p3/2 of Al in AlH3(NEtMe2), bonded to 3 H and N, and to O of the surface; its sort is unchecked against measurements", "r²SCAN": 78.55, "HSE06": 78.5, "PBEsol": 78.43}, {"member": "AlMe2(OiPr)", "note": "2p3/2 of Al in AlMe2(OiPr), bonded to O and 2 C, and to O of the surface; its sort is unchecked against measurements", "r²SCAN": 78.89, "HSE06": 78.84, "PBEsol": 78.78}, {"member": "AlEt3", "note": "2p3/2 of Al in AlEt3, bonded to 3 C, and to O of the surface; its sort is unchecked against measurements", "r²SCAN": 77.53, "HSE06": 77.48, "PBEsol": 77.45}, {"member": "Al(OEt)3", "note": "2p3/2 of Al in Al(OEt)3, bonded to 3 O, and to O of the surface; its sort is unchecked against measurements", "r²SCAN": 79.62, "HSE06": 79.6, "PBEsol": 79.45}, {"member": "Al(NMe2)3", "note": "2p3/2 of Al in Al(NMe2)3, bonded to 3 N, and to O of the surface; its sort is unchecked against measurements", "r²SCAN": 79.18, "HSE06": 79.14, "PBEsol": 79.02}, {"member": "Al(iPr)3", "note": "2p3/2 of Al in Al(iPr)3, bonded to 3 C, and to O of the surface; its sort is unchecked against measurements", "r²SCAN": 77.35, "HSE06": 77.3, "PBEsol": 77.28}, {"member": "Al(OiPr)3", "note": "2p3/2 of Al in Al(OiPr)3, bonded to 3 O, and to O of the surface; its sort is unchecked against measurements", "r²SCAN": 79.48, "HSE06": 79.46, "PBEsol": 79.31}, {"member": "Al(iBu)3", "note": "2p3/2 of Al in Al(iBu)3, bonded to 3 C, and to O of the surface; its sort is unchecked against measurements", "r²SCAN": 77.65, "HSE06": 77.59, "PBEsol": 77.57}, {"member": "Al(tBu)3", "note": "2p3/2 of Al in Al(tBu)3, bonded to 3 C, and to O of the surface; its sort is unchecked against measurements", "r²SCAN": 77.59, "HSE06": 77.54, "PBEsol": 77.53}, {"member": "Al(NEt2)3", "note": "2p3/2 of Al in Al(NEt2)3, bonded to 3 N, and to O of the surface; its sort is unchecked against measurements", "r²SCAN": 79.07, "HSE06": 79.03, "PBEsol": 78.9}], "agreement": {"margin": 0.1, "all methods": {"on_each_member's_sign": {"agree": 22, "disagree": 0}, "on_each_pair's_order": {"agree": 220, "disagree": 0, "too_close_to_tell": 11}}, "HSE06 against r²SCAN": {"on_each_member's_sign": {"agree": 22, "disagree": 0}, "on_each_pair's_order": {"agree": 221, "disagree": 0, "too_close_to_tell": 10}, "mean_difference": -0.0382, "mean_absolute_difference_as_percent_of_the_mean_size": 0.1, "mean_absolute_difference_in_changes_between_members_as_percent_of_their_mean_size": 1.6}, "PBEsol against r²SCAN": {"on_each_member's_sign": {"agree": 22, "disagree": 0}, "on_each_pair's_order": {"agree": 220, "disagree": 0, "too_close_to_tell": 11}, "mean_difference": -0.143, "mean_absolute_difference_as_percent_of_the_mean_size": 0.2, "mean_absolute_difference_in_changes_between_members_as_percent_of_their_mean_size": 5.4}}}, {"quantity": "shift of the named atom's line from the free molecule's, in eV", "methods_and_checks": ["Plane-wave PAW DFT in VASP 6.6.1, as the difference of total energies with and without a core hole, corrected on a surface for the hole's periodic images. Each functional takes the same structure, which r²SCAN+rVV10 in our DFT code relaxed, mostly from a learned potential's proposal. Each element's binding energies are tied to one measured line, so the functionals' agreement on their size shows little, and it's their changes between members that test them. The runs have a frozen core, and on our test molecules r²SCAN's 2p shifts of Al, Si, P and S were on average 6 to 7% larger than all-electron PySCF's, by up to 0.6 eV, and some metals' were off by as large a share or more. A small shift whose initial- and final-state parts nearly cancel can be off by a larger one. A member with unlike atoms of an element gives the sort that its note names. Unless the quantity names an element, that atom can be of another element from one member to the next, as the one that binds comes first. Outside metals each face has its own zero, its vacuum level, so a change of binding energy between faces includes that of their potentials, and spectra wouldn't show it as it stands. Members can differ in their site and coverage, and their own records have the known errors."], "members": [{"member": "AlF3", "note": "2p3/2 of Al in AlF3, bonded to 3 F, and to O of the surface; counted from free AlF3's Al bonded to 3 F; its sort is unchecked against measurements", "r²SCAN": -2.37, "HSE06": -2.4, "PBEsol": -2.41}, {"member": "AlCl3", "note": "2p3/2 of Al in AlCl3, bonded to 3 Cl, and to O of the surface; counted from free AlCl3's Al bonded to 3 Cl; its sort is unchecked against measurements", "r²SCAN": -1.58, "HSE06": -1.61, "PBEsol": -1.62}, {"member": "AlBr3", "note": "2p3/2 of Al in AlBr3, bonded to 3 Br, and to O of the surface; counted from free AlBr3's Al bonded to 3 Br; its sort is unchecked against measurements", "r²SCAN": -1.33, "HSE06": -1.37, "PBEsol": -1.36}, {"member": "AlI3", "note": "2p3/2 of Al in AlI3, bonded to 3 I, and to O of the surface; counted from free AlI3's Al bonded to 3 I; its sort is unchecked against measurements", "r²SCAN": -0.79, "HSE06": -0.85, "PBEsol": -0.84}, {"member": "AlMeCl2", "note": "2p3/2 of Al in AlMeCl2, bonded to C and 2 Cl, and to O of the surface; counted from free AlMeCl2's Al bonded to C and 2 Cl; its sort is unchecked against measurements", "r²SCAN": -1.32, "HSE06": -1.35, "PBEsol": -1.35}, {"member": "AlHMe2", "note": "2p3/2 of Al in AlHMe2, bonded to H and 2 C, and to O of the surface; counted from free AlHMe2's Al bonded to H and 2 C; its sort is unchecked against measurements", "r²SCAN": -1.12, "HSE06": -1.13, "PBEsol": -1.18}, {"member": "AlMe2F", "note": "2p3/2 of Al in AlMe2F, bonded to F and 2 C, and to O of the surface; counted from free AlMe2F's Al bonded to F and 2 C; its sort is unchecked against measurements", "r²SCAN": -1.15, "HSE06": -1.18, "PBEsol": -1.21}, {"member": "AlMe2Cl", "note": "2p3/2 of Al in AlMe2Cl, bonded to 2 C and Cl, and to O of the surface; counted from free AlMe2Cl's Al bonded to 2 C and Cl; its sort is unchecked against measurements", "r²SCAN": -1.21, "HSE06": -1.24, "PBEsol": -1.25}, {"member": "AlMe3", "note": "2p3/2 of Al in AlMe3, bonded to 3 C, and to O of the surface; counted from free AlMe3's Al bonded to 3 C; its sort is unchecked against measurements", "r²SCAN": -1.32, "HSE06": -1.35, "PBEsol": -1.37}, {"member": "AlEt2Cl", "note": "2p3/2 of Al in AlEt2Cl, bonded to 2 C and Cl, and to O of the surface; counted from free AlEt2Cl's Al bonded to 2 C and Cl; its sort is unchecked against measurements", "r²SCAN": -1.12, "HSE06": -1.15, "PBEsol": -1.16}, {"member": "Al(OMe)3", "note": "2p3/2 of Al in Al(OMe)3, bonded to 3 O, and to O of the surface; counted from free Al(OMe)3's Al bonded to 3 O; its sort is unchecked against measurements", "r²SCAN": -0.58, "HSE06": -0.62, "PBEsol": -0.61}, {"member": "AlH3(NMe3)", "note": "2p3/2 of Al in AlH3(NMe3) (which has no bond to the surface), bonded to 3 H and N; counted from free AlH3(NMe3)'s Al bonded to 3 H and N; its sort is unchecked against measurements", "r²SCAN": 0.84, "HSE06": 0.84, "PBEsol": 0.81}, {"member": "AlH3(NEtMe2)", "note": "2p3/2 of Al in AlH3(NEtMe2), bonded to 3 H and N, and to O of the surface; counted from free AlH3(NEtMe2)'s Al bonded to 3 H and N; its sort is unchecked against measurements", "r²SCAN": 0.13, "HSE06": 0.15, "PBEsol": 0.07}, {"member": "AlMe2(OiPr)", "note": "2p3/2 of Al in AlMe2(OiPr), bonded to O and 2 C, and to O of the surface; counted from free AlMe2(OiPr)'s Al bonded to O and 2 C; its sort is unchecked against measurements", "r²SCAN": -0.55, "HSE06": -0.59, "PBEsol": -0.59}, {"member": "AlEt3", "note": "2p3/2 of Al in AlEt3, bonded to 3 C, and to O of the surface; counted from free AlEt3's Al bonded to 3 C; its sort is unchecked against measurements", "r²SCAN": -1.37, "HSE06": -1.4, "PBEsol": -1.42}, {"member": "Al(OEt)3", "note": "2p3/2 of Al in Al(OEt)3, bonded to 3 O, and to O of the surface; counted from free Al(OEt)3's Al bonded to 3 O; its sort is unchecked against measurements", "r²SCAN": -0.4, "HSE06": -0.45, "PBEsol": -0.43}, {"member": "Al(NMe2)3", "note": "2p3/2 of Al in Al(NMe2)3, bonded to 3 N, and to O of the surface; counted from free Al(NMe2)3's Al bonded to 3 N; its sort is unchecked against measurements", "r²SCAN": 0.5, "HSE06": 0.45, "PBEsol": 0.46}, {"member": "Al(iPr)3", "note": "2p3/2 of Al in Al(iPr)3, bonded to 3 C, and to O of the surface; counted from free Al(iPr)3's Al bonded to 3 C; its sort is unchecked against measurements", "r²SCAN": -1.31, "HSE06": -1.35, "PBEsol": -1.37}, {"member": "Al(OiPr)3", "note": "2p3/2 of Al in Al(OiPr)3, bonded to 3 O, and to O of the surface; counted from free Al(OiPr)3's Al bonded to 3 O; its sort is unchecked against measurements", "r²SCAN": -0.37, "HSE06": -0.43, "PBEsol": -0.4}, {"member": "Al(iBu)3", "note": "2p3/2 of Al in Al(iBu)3, bonded to 3 C, and to O of the surface; counted from free Al(iBu)3's Al bonded to 3 C; its sort is unchecked against measurements", "r²SCAN": -1.03, "HSE06": -1.06, "PBEsol": -1.08}, {"member": "Al(tBu)3", "note": "2p3/2 of Al in Al(tBu)3, bonded to 3 C, and to O of the surface; counted from free Al(tBu)3's Al bonded to 3 C; its sort is unchecked against measurements", "r²SCAN": -1.07, "HSE06": -1.11, "PBEsol": -1.13}, {"member": "Al(NEt2)3", "note": "2p3/2 of Al in Al(NEt2)3, bonded to 3 N, and to O of the surface; counted from free Al(NEt2)3's Al bonded to 3 N; its sort is unchecked against measurements", "r²SCAN": 0.57, "HSE06": 0.52, "PBEsol": 0.52}], "agreement": {"margin": 0.1, "all methods": {"on_each_member's_sign": {"agree": 21, "disagree": 0, "too_close_to_tell": 1}, "on_each_pair's_order": {"agree": 204, "disagree": 0, "too_close_to_tell": 27}}, "HSE06 against r²SCAN": {"on_each_member's_sign": {"agree": 22, "disagree": 0}, "on_each_pair's_order": {"agree": 205, "disagree": 0, "too_close_to_tell": 26}, "mean_difference": -0.0332, "mean_absolute_difference_as_percent_of_the_mean_size": 3.5, "mean_absolute_difference_in_changes_between_members_as_percent_of_their_mean_size": 2.2}, "PBEsol against r²SCAN": {"on_each_member's_sign": {"agree": 21, "disagree": 0, "too_close_to_tell": 1}, "on_each_pair's_order": {"agree": 204, "disagree": 0, "too_close_to_tell": 27}, "mean_difference": -0.0441, "mean_absolute_difference_as_percent_of_the_mean_size": 4.4, "mean_absolute_difference_in_changes_between_members_as_percent_of_their_mean_size": 1.5}}}, {"quantity": "F 1s binding energy from the clean face's vacuum level, in eV", "methods_and_checks": ["Plane-wave PAW DFT in VASP 6.6.1, as the difference of total energies with and without a core hole, corrected on a surface for the hole's periodic images. Each functional takes the same structure, which r²SCAN+rVV10 in our DFT code relaxed, mostly from a learned potential's proposal. Each element's binding energies are tied to one measured line, so the functionals' agreement on their size shows little, and it's their changes between members that test them. The runs have a frozen core, and on our test molecules r²SCAN's 2p shifts of Al, Si, P and S were on average 6 to 7% larger than all-electron PySCF's, by up to 0.6 eV, and some metals' were off by as large a share or more. A small shift whose initial- and final-state parts nearly cancel can be off by a larger one. A member with unlike atoms of an element gives the sort that its note names. Unless the quantity names an element, that atom can be of another element from one member to the next, as the one that binds comes first. Outside metals each face has its own zero, its vacuum level, so a change of binding energy between faces includes that of their potentials, and spectra wouldn't show it as it stands. Members can differ in their site and coverage, and their own records have the known errors."], "members": [{"member": "AlF3", "note": "1s of F in AlF3, bonded to Al; the mean of 1 at 691.10 and 2 at 691.52 in r²SCAN; its sort is unchecked against measurements", "r²SCAN": 691.38, "HSE06": 691.33, "PBEsol": 691.37}, {"member": "AlMe2F", "note": "1s of F in AlMe2F, bonded to Al; its sort is unchecked against measurements", "r²SCAN": 691.17, "HSE06": 691.06, "PBEsol": 691.15}], "agreement": {"margin": 0.1, "all methods": {"on_each_member's_sign": {"agree": 2, "disagree": 0}, "on_each_pair's_order": {"agree": 1, "disagree": 0}}, "HSE06 against r²SCAN": {"on_each_member's_sign": {"agree": 2, "disagree": 0}, "on_each_pair's_order": {"agree": 1, "disagree": 0}, "mean_difference": -0.08, "mean_absolute_difference_as_percent_of_the_mean_size": 0.0, "mean_absolute_difference_in_changes_between_members_as_percent_of_their_mean_size": 28.6}, "PBEsol against r²SCAN": {"on_each_member's_sign": {"agree": 2, "disagree": 0}, "on_each_pair's_order": {"agree": 1, "disagree": 0}, "mean_difference": -0.015, "mean_absolute_difference_as_percent_of_the_mean_size": 0.0, "mean_absolute_difference_in_changes_between_members_as_percent_of_their_mean_size": 4.8}}}, {"quantity": "shift from the substrate's own line, of a surface atom that the species has changed, in eV", "methods_and_checks": ["Plane-wave PAW DFT in VASP 6.6.1, as the difference of total energies with and without a core hole, corrected on a surface for the hole's periodic images. Each functional takes the same structure, which r²SCAN+rVV10 in our DFT code relaxed, mostly from a learned potential's proposal. Each element's binding energies are tied to one measured line, so the functionals' agreement on their size shows little, and it's their changes between members that test them. The runs have a frozen core, and on our test molecules r²SCAN's 2p shifts of Al, Si, P and S were on average 6 to 7% larger than all-electron PySCF's, by up to 0.6 eV, and some metals' were off by as large a share or more. A small shift whose initial- and final-state parts nearly cancel can be off by a larger one. A member with unlike atoms of an element gives the sort that its note names. Unless the quantity names an element, that atom can be of another element from one member to the next, as the one that binds comes first. Outside metals each face has its own zero, its vacuum level, so a change of binding energy between faces includes that of their potentials, and spectra wouldn't show it as it stands. Members can differ in their site and coverage, and their own records have the known errors."], "members": [{"member": "AlF3", "note": "1s of surface O bonded to H and Si, and to Al of the species; its sort is unchecked against measurements", "r²SCAN": 2.48, "HSE06": 2.51, "PBEsol": 2.37}, {"member": "AlCl3", "note": "1s of surface O bonded to H and Si, and to Al of the species; its sort is unchecked against measurements", "r²SCAN": 2.04, "HSE06": 2.06, "PBEsol": 1.94}, {"member": "AlBr3", "note": "1s of surface O bonded to H and Si, and to Al of the species; its sort is unchecked against measurements", "r²SCAN": 1.94, "HSE06": 1.96, "PBEsol": 1.84}, {"member": "AlI3", "note": "1s of surface O bonded to H and Si, and to Al of the species; its sort is unchecked against measurements", "r²SCAN": 1.9, "HSE06": 1.92, "PBEsol": 1.8}, {"member": "AlMeCl2", "note": "1s of surface O bonded to H and Si, and to Al of the species; its sort is unchecked against measurements", "r²SCAN": 1.89, "HSE06": 1.9, "PBEsol": 1.79}, {"member": "AlHMe2", "note": "1s of surface O bonded to H and Si, and to Al of the species; its sort is unchecked against measurements", "r²SCAN": 1.94, "HSE06": 1.93, "PBEsol": 1.85}, {"member": "AlMe2F", "note": "1s of surface O bonded to H and Si, and to Al of the species; its sort is unchecked against measurements", "r²SCAN": 2.04, "HSE06": 2.05, "PBEsol": 1.95}, {"member": "AlMe2Cl", "note": "1s of surface O bonded to H and Si, and to Al of the species; its sort is unchecked against measurements", "r²SCAN": 1.65, "HSE06": 1.65, "PBEsol": 1.56}, {"member": "AlMe3", "note": "1s of surface O bonded to H and Si, and to Al of the species; its sort is unchecked against measurements", "r²SCAN": 1.52, "HSE06": 1.51, "PBEsol": 1.45}, {"member": "AlEt2Cl", "note": "1s of surface O bonded to H and Si, and to Al of the species; its sort is unchecked against measurements", "r²SCAN": 1.59, "HSE06": 1.59, "PBEsol": 1.5}, {"member": "Al(OMe)3", "note": "1s of surface O bonded to H and Si, and to Al of the species; its sort is unchecked against measurements", "r²SCAN": 2.04, "HSE06": 2.06, "PBEsol": 1.95}, {"member": "AlH3(NEtMe2)", "note": "1s of surface O bonded to H and Si, and to Al of the species; its sort is unchecked against measurements", "r²SCAN": 0.94, "HSE06": 0.93, "PBEsol": 0.88}, {"member": "AlMe2(OiPr)", "note": "1s of surface O bonded to H and Si, and to Al of the species; its sort is unchecked against measurements", "r²SCAN": 1.96, "HSE06": 1.96, "PBEsol": 1.87}, {"member": "AlEt3", "note": "1s of surface O bonded to H and Si, and to Al of the species; its sort is unchecked against measurements", "r²SCAN": 1.3, "HSE06": 1.29, "PBEsol": 1.21}, {"member": "Al(OEt)3", "note": "1s of surface O bonded to H and Si, and to Al of the species; its sort is unchecked against measurements", "r²SCAN": 1.95, "HSE06": 1.98, "PBEsol": 1.85}, {"member": "Al(NMe2)3", "note": "1s of surface O bonded to H and Si, and to Al of the species; its sort is unchecked against measurements", "r²SCAN": 2.0, "HSE06": 2.02, "PBEsol": 1.89}, {"member": "Al(iPr)3", "note": "1s of surface O bonded to H and Si, and to Al of the species; its sort is unchecked against measurements", "r²SCAN": 1.32, "HSE06": 1.31, "PBEsol": 1.23}, {"member": "Al(OiPr)3", "note": "1s of surface O bonded to H and Si, and to Al of the species; its sort is unchecked against measurements", "r²SCAN": 1.87, "HSE06": 1.9, "PBEsol": 1.77}, {"member": "Al(iBu)3", "note": "1s of surface O bonded to H and Si, and to Al of the species; its sort is unchecked against measurements", "r²SCAN": 1.18, "HSE06": 1.18, "PBEsol": 1.1}, {"member": "Al(tBu)3", "note": "1s of surface O bonded to H and Si, and to Al of the species; its sort is unchecked against measurements", "r²SCAN": 1.32, "HSE06": 1.3, "PBEsol": 1.22}, {"member": "Al(NEt2)3", "note": "1s of surface O bonded to H and Si, and to Al of the species; its sort is unchecked against measurements", "r²SCAN": 1.59, "HSE06": 1.61, "PBEsol": 1.47}], "agreement": {"margin": 0.1, "all methods": {"on_each_member's_sign": {"agree": 21, "disagree": 0}, "on_each_pair's_order": {"agree": 157, "disagree": 0, "too_close_to_tell": 53}}, "HSE06 against r²SCAN": {"on_each_member's_sign": {"agree": 21, "disagree": 0}, "on_each_pair's_order": {"agree": 158, "disagree": 0, "too_close_to_tell": 52}, "mean_difference": 0.00762, "mean_absolute_difference_as_percent_of_the_mean_size": 0.8, "mean_absolute_difference_in_changes_between_members_as_percent_of_their_mean_size": 4.4}, "PBEsol against r²SCAN": {"on_each_member's_sign": {"agree": 21, "disagree": 0}, "on_each_pair's_order": {"agree": 157, "disagree": 0, "too_close_to_tell": 53}, "mean_difference": -0.0938, "mean_absolute_difference_as_percent_of_the_mean_size": 5.4, "mean_absolute_difference_in_changes_between_members_as_percent_of_their_mean_size": 3.4}}}, {"quantity": "Cl 2p3/2 binding energy from the clean face's vacuum level, in eV", "methods_and_checks": ["Plane-wave PAW DFT in VASP 6.6.1, as the difference of total energies with and without a core hole, corrected on a surface for the hole's periodic images. Each functional takes the same structure, which r²SCAN+rVV10 in our DFT code relaxed, mostly from a learned potential's proposal. Each element's binding energies are tied to one measured line, so the functionals' agreement on their size shows little, and it's their changes between members that test them. The runs have a frozen core, and on our test molecules r²SCAN's 2p shifts of Al, Si, P and S were on average 6 to 7% larger than all-electron PySCF's, by up to 0.6 eV, and some metals' were off by as large a share or more. A small shift whose initial- and final-state parts nearly cancel can be off by a larger one. A member with unlike atoms of an element gives the sort that its note names. Unless the quantity names an element, that atom can be of another element from one member to the next, as the one that binds comes first. Outside metals each face has its own zero, its vacuum level, so a change of binding energy between faces includes that of their potentials, and spectra wouldn't show it as it stands. Members can differ in their site and coverage, and their own records have the known errors."], "members": [{"member": "AlCl3", "note": "2p3/2 of Cl in AlCl3, bonded to Al; the mean of 1 at 204.75 and 2 at 205.03 in r²SCAN; its sort is unchecked against measurements", "r²SCAN": 204.94, "HSE06": 204.92, "PBEsol": 204.94}, {"member": "AlMeCl2", "note": "2p3/2 of Cl in AlMeCl2, bonded to Al; its sort is unchecked against measurements", "r²SCAN": 204.81, "HSE06": 204.78, "PBEsol": 204.8}, {"member": "AlMe2Cl", "note": "2p3/2 of Cl in AlMe2Cl, bonded to Al; its sort is unchecked against measurements", "r²SCAN": 204.63, "HSE06": 204.6, "PBEsol": 204.65}, {"member": "AlEt2Cl", "note": "2p3/2 of Cl in AlEt2Cl, bonded to Al; its sort is unchecked against measurements", "r²SCAN": 204.6, "HSE06": 204.56, "PBEsol": 204.61}], "agreement": {"margin": 0.1, "all methods": {"on_each_member's_sign": {"agree": 4, "disagree": 0}, "on_each_pair's_order": {"agree": 5, "disagree": 0, "too_close_to_tell": 1}}, "HSE06 against r²SCAN": {"on_each_member's_sign": {"agree": 4, "disagree": 0}, "on_each_pair's_order": {"agree": 5, "disagree": 0, "too_close_to_tell": 1}, "mean_difference": -0.03, "mean_absolute_difference_as_percent_of_the_mean_size": 0.0, "mean_absolute_difference_in_changes_between_members_as_percent_of_their_mean_size": 5.0}, "PBEsol against r²SCAN": {"on_each_member's_sign": {"agree": 4, "disagree": 0}, "on_each_pair's_order": {"agree": 5, "disagree": 0, "too_close_to_tell": 1}, "mean_difference": 0.005, "mean_absolute_difference_as_percent_of_the_mean_size": 0.0, "mean_absolute_difference_in_changes_between_members_as_percent_of_their_mean_size": 8.3}}}, {"quantity": "C 1s binding energy from the clean face's vacuum level, in eV", "methods_and_checks": ["Plane-wave PAW DFT in VASP 6.6.1, as the difference of total energies with and without a core hole, corrected on a surface for the hole's periodic images. Each functional takes the same structure, which r²SCAN+rVV10 in our DFT code relaxed, mostly from a learned potential's proposal. Each element's binding energies are tied to one measured line, so the functionals' agreement on their size shows little, and it's their changes between members that test them. The runs have a frozen core, and on our test molecules r²SCAN's 2p shifts of Al, Si, P and S were on average 6 to 7% larger than all-electron PySCF's, by up to 0.6 eV, and some metals' were off by as large a share or more. A small shift whose initial- and final-state parts nearly cancel can be off by a larger one. A member with unlike atoms of an element gives the sort that its note names. Unless the quantity names an element, that atom can be of another element from one member to the next, as the one that binds comes first. Outside metals each face has its own zero, its vacuum level, so a change of binding energy between faces includes that of their potentials, and spectra wouldn't show it as it stands. Members can differ in their site and coverage, and their own records have the known errors."], "members": [{"member": "AlMeCl2", "note": "1s of C in AlMeCl2, bonded to 3 H and Al; its sort is unchecked against measurements", "r²SCAN": 289.0, "HSE06": 289.05, "PBEsol": 289.1}, {"member": "AlHMe2", "note": "1s of C in AlHMe2, bonded to 3 H and Al; its sort is unchecked against measurements", "r²SCAN": 288.63, "HSE06": 288.65, "PBEsol": 288.7}, {"member": "AlMe2F", "note": "1s of C in AlMe2F, bonded to 3 H and Al; its sort is unchecked against measurements", "r²SCAN": 288.8, "HSE06": 288.83, "PBEsol": 288.86}, {"member": "AlMe2Cl", "note": "1s of C in AlMe2Cl, bonded to 3 H and Al; the mean of 1 at 288.76 and 1 at 289.00 in r²SCAN; its sort is unchecked against measurements", "r²SCAN": 288.88, "HSE06": 288.92, "PBEsol": 288.97}, {"member": "AlMe3", "note": "1s of C in AlMe3, bonded to 3 H and Al; the mean of 1 at 288.40 and 2 at 288.54 in r²SCAN; its sort is unchecked against measurements", "r²SCAN": 288.49, "HSE06": 288.51, "PBEsol": 288.57}, {"member": "AlEt2Cl", "note": "1s of C in AlEt2Cl, bonded to 2 H, C and Al; the mean of 1 at 288.68 and 1 at 288.96 in r²SCAN; its sort is unchecked against measurements", "r²SCAN": 288.82, "HSE06": 288.87, "PBEsol": 288.94}, {"member": "Al(OMe)3", "note": "1s of C in Al(OMe)3, bonded to 3 H and O; its sort is unchecked against measurements", "r²SCAN": 291.8, "HSE06": 291.81, "PBEsol": 291.74}, {"member": "AlH3(NMe3)", "note": "1s of C in AlH3(NMe3) (which has no bond to the surface), bonded to 3 H and N; its sort is unchecked against measurements", "r²SCAN": 292.11, "HSE06": 292.13, "PBEsol": 292.05}, {"member": "AlH3(NEtMe2)", "note": "1s of C in AlH3(NEtMe2), bonded to 2 H, N and C; its sort is unchecked against measurements", "r²SCAN": 291.64, "HSE06": 291.69, "PBEsol": 291.63}, {"member": "AlMe2(OiPr)", "note": "1s of C in AlMe2(OiPr), bonded to 3 H and Al; its sort is unchecked against measurements", "r²SCAN": 288.58, "HSE06": 288.6, "PBEsol": 288.64}, {"member": "AlEt3", "note": "1s of C in AlEt3, bonded to 2 H, C and Al; its sort is unchecked against measurements", "r²SCAN": 288.46, "HSE06": 288.5, "PBEsol": 288.57}, {"member": "Al(OEt)3", "note": "1s of C in Al(OEt)3, bonded to 2 H, O and C; its sort is unchecked against measurements", "r²SCAN": 291.7, "HSE06": 291.72, "PBEsol": 291.67}, {"member": "Al(NMe2)3", "note": "1s of C in Al(NMe2)3, bonded to 3 H and N; its sort is unchecked against measurements", "r²SCAN": 290.84, "HSE06": 290.86, "PBEsol": 290.81}, {"member": "Al(iPr)3", "note": "1s of C in Al(iPr)3, bonded to H, 2 C and Al; its sort is unchecked against measurements", "r²SCAN": 288.46, "HSE06": 288.51, "PBEsol": 288.61}, {"member": "Al(OiPr)3", "note": "1s of C in Al(OiPr)3, bonded to H, O and 2 C; its sort is unchecked against measurements", "r²SCAN": 291.56, "HSE06": 291.6, "PBEsol": 291.57}, {"member": "Al(iBu)3", "note": "1s of C in Al(iBu)3, bonded to 2 H, C and Al; the mean of 1 at 287.98 and 2 at 288.32 in r²SCAN; its sort is unchecked against measurements", "r²SCAN": 288.21, "HSE06": 288.25, "PBEsol": 288.33}, {"member": "Al(tBu)3", "note": "1s of C in Al(tBu)3, bonded to 3 C and Al; its sort is unchecked against measurements", "r²SCAN": 288.58, "HSE06": 288.64, "PBEsol": 288.75}, {"member": "Al(NEt2)3", "note": "1s of C in Al(NEt2)3, bonded to 2 H, N and C; its sort is unchecked against measurements", "r²SCAN": 290.76, "HSE06": 290.79, "PBEsol": 290.77}], "agreement": {"margin": 0.1, "all methods": {"on_each_member's_sign": {"agree": 18, "disagree": 0}, "on_each_pair's_order": {"agree": 134, "disagree": 0, "too_close_to_tell": 19}}, "HSE06 against r²SCAN": {"on_each_member's_sign": {"agree": 18, "disagree": 0}, "on_each_pair's_order": {"agree": 136, "disagree": 0, "too_close_to_tell": 17}, "mean_difference": 0.0339, "mean_absolute_difference_as_percent_of_the_mean_size": 0.0, "mean_absolute_difference_in_changes_between_members_as_percent_of_their_mean_size": 1.0}, "PBEsol against r²SCAN": {"on_each_member's_sign": {"agree": 18, "disagree": 0}, "on_each_pair's_order": {"agree": 134, "disagree": 0, "too_close_to_tell": 19}, "mean_difference": 0.0533, "mean_absolute_difference_as_percent_of_the_mean_size": 0.0, "mean_absolute_difference_in_changes_between_members_as_percent_of_their_mean_size": 5.2}}}, {"quantity": "O 1s binding energy from the clean face's vacuum level, in eV", "methods_and_checks": ["Plane-wave PAW DFT in VASP 6.6.1, as the difference of total energies with and without a core hole, corrected on a surface for the hole's periodic images. Each functional takes the same structure, which r²SCAN+rVV10 in our DFT code relaxed, mostly from a learned potential's proposal. Each element's binding energies are tied to one measured line, so the functionals' agreement on their size shows little, and it's their changes between members that test them. The runs have a frozen core, and on our test molecules r²SCAN's 2p shifts of Al, Si, P and S were on average 6 to 7% larger than all-electron PySCF's, by up to 0.6 eV, and some metals' were off by as large a share or more. A small shift whose initial- and final-state parts nearly cancel can be off by a larger one. A member with unlike atoms of an element gives the sort that its note names. Unless the quantity names an element, that atom can be of another element from one member to the next, as the one that binds comes first. Outside metals each face has its own zero, its vacuum level, so a change of binding energy between faces includes that of their potentials, and spectra wouldn't show it as it stands. Members can differ in their site and coverage, and their own records have the known errors."], "members": [{"member": "Al(OMe)3", "note": "1s of O in Al(OMe)3, bonded to C and Al; the mean of 1 at 536.78 and 2 at 537.05 in r²SCAN; its sort is unchecked against measurements", "r²SCAN": 536.96, "HSE06": 536.92, "PBEsol": 537.06}, {"member": "AlMe2(OiPr)", "note": "1s of O in AlMe2(OiPr), bonded to C and Al; its sort is unchecked against measurements", "r²SCAN": 536.86, "HSE06": 536.81, "PBEsol": 536.98}, {"member": "Al(OEt)3", "note": "1s of O in Al(OEt)3, bonded to C and Al; the mean of 1 at 536.58 and 2 at 536.78 in r²SCAN; its sort is unchecked against measurements", "r²SCAN": 536.72, "HSE06": 536.67, "PBEsol": 536.82}, {"member": "Al(OiPr)3", "note": "1s of O in Al(OiPr)3, bonded to C and Al; the mean of 1 at 536.29 and 2 at 536.53 in r²SCAN; its sort is unchecked against measurements", "r²SCAN": 536.45, "HSE06": 536.41, "PBEsol": 536.55}], "agreement": {"margin": 0.1, "all methods": {"on_each_member's_sign": {"agree": 4, "disagree": 0}, "on_each_pair's_order": {"agree": 5, "disagree": 0, "too_close_to_tell": 1}}, "HSE06 against r²SCAN": {"on_each_member's_sign": {"agree": 4, "disagree": 0}, "on_each_pair's_order": {"agree": 5, "disagree": 0, "too_close_to_tell": 1}, "mean_difference": -0.045, "mean_absolute_difference_as_percent_of_the_mean_size": 0.0, "mean_absolute_difference_in_changes_between_members_as_percent_of_their_mean_size": 2.4}, "PBEsol against r²SCAN": {"on_each_member's_sign": {"agree": 4, "disagree": 0}, "on_each_pair's_order": {"agree": 5, "disagree": 0, "too_close_to_tell": 1}, "mean_difference": 0.105, "mean_absolute_difference_as_percent_of_the_mean_size": 0.0, "mean_absolute_difference_in_changes_between_members_as_percent_of_their_mean_size": 3.6}}}, {"quantity": "N 1s binding energy from the clean face's vacuum level, in eV", "methods_and_checks": ["Plane-wave PAW DFT in VASP 6.6.1, as the difference of total energies with and without a core hole, corrected on a surface for the hole's periodic images. Each functional takes the same structure, which r²SCAN+rVV10 in our DFT code relaxed, mostly from a learned potential's proposal. Each element's binding energies are tied to one measured line, so the functionals' agreement on their size shows little, and it's their changes between members that test them. The runs have a frozen core, and on our test molecules r²SCAN's 2p shifts of Al, Si, P and S were on average 6 to 7% larger than all-electron PySCF's, by up to 0.6 eV, and some metals' were off by as large a share or more. A small shift whose initial- and final-state parts nearly cancel can be off by a larger one. A member with unlike atoms of an element gives the sort that its note names. Unless the quantity names an element, that atom can be of another element from one member to the next, as the one that binds comes first. Outside metals each face has its own zero, its vacuum level, so a change of binding energy between faces includes that of their potentials, and spectra wouldn't show it as it stands. Members can differ in their site and coverage, and their own records have the known errors."], "members": [{"member": "AlH3(NMe3)", "note": "1s of N in AlH3(NMe3) (which has no bond to the surface), bonded to 3 C and Al; its sort is unchecked against measurements", "r²SCAN": 406.74, "HSE06": 406.81, "PBEsol": 406.86}, {"member": "AlH3(NEtMe2)", "note": "1s of N in AlH3(NEtMe2), bonded to 3 C and Al; its sort is unchecked against measurements", "r²SCAN": 405.83, "HSE06": 405.89, "PBEsol": 405.95}, {"member": "Al(NMe2)3", "note": "1s of N in Al(NMe2)3, bonded to 2 C and Al; the mean of 1 at 403.23 and 2 at 403.56 in r²SCAN; its sort is unchecked against measurements", "r²SCAN": 403.45, "HSE06": 403.49, "PBEsol": 403.61}, {"member": "Al(NEt2)3", "note": "1s of N in Al(NEt2)3, bonded to 2 C and Al; its sort is unchecked against measurements", "r²SCAN": 403.04, "HSE06": 403.09, "PBEsol": 403.21}], "agreement": {"margin": 0.1, "all methods": {"on_each_member's_sign": {"agree": 4, "disagree": 0}, "on_each_pair's_order": {"agree": 6, "disagree": 0}}, "HSE06 against r²SCAN": {"on_each_member's_sign": {"agree": 4, "disagree": 0}, "on_each_pair's_order": {"agree": 6, "disagree": 0}, "mean_difference": 0.055, "mean_absolute_difference_as_percent_of_the_mean_size": 0.0, "mean_absolute_difference_in_changes_between_members_as_percent_of_their_mean_size": 0.7}, "PBEsol against r²SCAN": {"on_each_member's_sign": {"agree": 4, "disagree": 0}, "on_each_pair's_order": {"agree": 6, "disagree": 0}, "mean_difference": 0.142, "mean_absolute_difference_as_percent_of_the_mean_size": 0.0, "mean_absolute_difference_in_changes_between_members_as_percent_of_their_mean_size": 1.4}}}]}